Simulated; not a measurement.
{"formula": "Sr3MgIn3", "space_group": "C2/m", "property": "relaxed structure and formation energy", "method": {"name": "r²SCAN", "program": "dft", "known_error": "On alloys and other crystals with few anions or none in our tests, it missed measured formation enthalpies by 0.05 eV per atom and volumes by 1.5% on average. Its competing phases and elements may have used any of our builds. Put on one zero, their energies agreed within 0.13 meV per atom in nine of ten, but about one magnetic run in fifty ended in another state."}, "notes": ["A learned potential took the relaxation's first steps, and DFT finished it. No distortion of lower symmetry was looked for, except any that an order of spins or orbitals brings, so the crystal may be unstable against one.", "The hull is built from a list of measured and predicted phases of these elements, in the same method. Most of those were relaxed by a learned potential and then loosely by DFT, which in a few left the potential's cell as it was.", "The states at the Fermi level are averaged over about 0.1 eV.", "A label such as Sr1 counts that element's sites, in the structure's order.", "The formation energy is relative to fcc Sr (ferromagnetic in r²SCAN, unlike the real metal; the moments lower that metal by about 8 meV per Sr atom), hcp Mg and tetragonal In.", "Our list of phases has no other structure of this formula, so none was compared."], "values": {"formation_energy_eV_per_atom": -0.479, "energy_above_hull_meV_per_atom": 27, "cohesive_energy_eV_per_atom": 2.52, "band_gap_eV": 0.0, "states_at_fermi_level_per_eV_per_atom": 0.77, "unenhanced_sommerfeld_coefficient_mJ_per_K2_per_mol_of_atoms": 1.82, "density_g_per_cm3": 4.4, "volume_Å3_per_atom": 34.06, "magnetic_order": "none", "dimensions_of_bonding": 3, "is_polar": false, "nearest_neighbours_Å": {"Mg–In": 2.93, "In–In": 2.94, "Sr–In": 3.5}, "neighbours": {"Sr1": "6 In (2 at 3.51, 2 at 3.56 and 2 at 3.59 Å), 4 Mg (2 at 3.56, 1 at 3.67 and 1 at 3.73 Å) and 4 Sr (1 at 4.21, 1 at 4.30 and 2 at 4.33 Å) [1 more In at 4.06 Å]", "Sr2": "7 In at 3.56 to 3.62 Å and 6 Sr at 4.20 to 4.36 Å", "Sr3": "6 In at 3.50 to 3.64 Å, 2 Mg at 3.88 Å and 6 Sr at 4.20 to 4.36 Å", "Mg": "4 In (2 at 2.93, 1 at 3.08 and 1 at 3.09 Å), 6 Sr at 3.56 to 3.88 Å and 2 Mg at 3.88 Å", "In1": "3 Mg (2 at 2.93 and 1 at 3.09 Å), 1 In at 2.97 Å and 5 Sr (1 at 3.53, 2 at 3.56 and 2 at 3.59 Å)", "In2": "2 In at 2.94 and 2.98 Å (109° apart) and 7 Sr at 3.50 to 3.62 Å", "In3": "1 In at 2.98 Å, 1 Mg at 3.08 Å and 7 Sr (2 at 3.51, 4 at 3.58 and 1 at 3.64 Å)"}, "lowest_mixture_of_other_formulas": [{"formula": "SrIn", "space_group": "Fdd2", "share_of_atoms": 0.571, "formation_energy_eV_per_atom": -0.564, "structure_is_from": "the Materials Project"}, {"formula": "SrMgIn", "space_group": "P4/nmm", "share_of_atoms": 0.429, "formation_energy_eV_per_atom": -0.428, "structure_is_by_analogy": true}], "energy_above_that_mixture_meV_per_atom": 27}, "structure": {"cell": {"a": 12.46, "b": 4.951, "c": 16.514, "beta": 110.59}, "sites": [["Sr", "4i", 0.0267, 0, 0.3809], ["Sr", "4i", 0.1073, 0, 0.923], ["Sr", "4i", 0.2433, 0, 0.2276], ["Mg", "4i", 0.2587, 0, 0.5924], ["In", "4i", 0.3739, 0, 0.4548], ["In", "4i", 0.3953, 0, 0.9226], ["In", "4i", 0.4616, 0, 0.766]], "relaxed_in": "r²SCAN", "before_relaxation": {"source": "a calculated one from the Alexandria database", "space_group": "C2/m", "cell": {"a": 12.513, "b": 4.923, "c": 16.647, "beta": 110.33}, "sites": [["Sr", "4i", 0.026, 0, 0.3814], ["Sr", "4i", 0.1077, 0, 0.9221], ["Sr", "4i", 0.2438, 0, 0.2288], ["Mg", "4i", 0.2598, 0, 0.5936], ["In", "4i", 0.3733, 0, 0.4549], ["In", "4i", 0.3929, 0, 0.9228], ["In", "4i", 0.4631, 0, 0.7653]]}}, "notes_on_the_results": {"notes": ["The relaxed crystal is itself among the listed phases, one from Alexandria.", "No lower state came from starting with parallel or opposed spins."]}, "run_times": {"relaxation_and_ground_state": ["The learned potential PET-MAD, first guess at the structure, which DFT may not use (14 atoms): 11 s on 4 vCPUs (AMD EPYC).", "r²SCAN single point (14 atoms, 25 k-points, spin-polarised): 41 s on 4 vCPUs (AMD EPYC).", "r²SCAN single point, 10 runs: from 6 s (14 atoms, 100 k-points, light settings) to 29 s (28 atoms, 50 k-points, spin-polarised, light settings) on 16 vCPUs, summing to 3.5 min.", "r²SCAN relaxation (14 atoms, 108 k-points, 4 steps): 14 s on 16 vCPUs (AMD EPYC).", "r²SCAN single point with band energies (14 atoms, 120 k-points, bands at 144 k-points): 29 s on 16 vCPUs (AMD EPYC).", "Together these used 70 vCPU-minutes."]}}